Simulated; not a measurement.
{"series": "Responses to fields and strains: Al0.75Sc0.25N with n B on cation sites, in a cell of 48 formula units, as a film at -2% strain", "what_changes": "the number n", "about": "These values are gathered from the members' own records, and the series may have further members that aren't given here. A pair of members is compared in the methods that have both. The methods disagree on it if two put it in opposite orders, each by more than any stated margin, and it's otherwise too close to tell if one is within that margin. Signs are counted likewise. A percentage is null where the mean size is within the margin. Agreement between methods doesn't show that they're right.", "quantities": [{"quantity": "the wurtzite phase's static permittivity along c", "methods_and_checks": ["DFT, for one domain at 0 K, from structures that the learned potential PET-MAD proposed. Each functional has its own relaxations. Against measurements, the static permittivity of stress-free cells in r²SCAN+rVV10 had errors of −35 to +15% (9 values) in AlN and its alloys."], "members": [{"member": "n = 0 (Al36Sc12N48)", "r²SCAN+rVV10": 10.96, "r²SCAN": 10.99, "PBEsol": 11.65, "LDA": 11.43}, {"member": "n = 4 (Al32Sc12B4N48)", "r²SCAN+rVV10": 11.34, "r²SCAN": 11.37, "PBEsol": 12.12, "LDA": 11.92}], "agreement": {"margin": 0.05, "all methods": {"on_each_member's_sign": {"agree": 2, "disagree": 0}, "on_each_pair's_order": {"agree": 1, "disagree": 0}}, "r²SCAN against r²SCAN+rVV10": {"on_each_member's_sign": {"agree": 2, "disagree": 0}, "on_each_pair's_order": {"agree": 1, "disagree": 0}, "mean_difference": 0.03, "mean_absolute_difference_as_percent_of_the_mean_size": 0.3, "mean_absolute_difference_in_changes_between_members_as_percent_of_their_mean_size": 0.0}, "PBEsol against r²SCAN+rVV10": {"on_each_member's_sign": {"agree": 2, "disagree": 0}, "on_each_pair's_order": {"agree": 1, "disagree": 0}, "mean_difference": 0.735, "mean_absolute_difference_as_percent_of_the_mean_size": 6.6, "mean_absolute_difference_in_changes_between_members_as_percent_of_their_mean_size": 23.7}, "LDA against r²SCAN+rVV10": {"on_each_member's_sign": {"agree": 2, "disagree": 0}, "on_each_pair's_order": {"agree": 1, "disagree": 0}, "mean_difference": 0.525, "mean_absolute_difference_as_percent_of_the_mean_size": 4.7, "mean_absolute_difference_in_changes_between_members_as_percent_of_their_mean_size": 28.9}}}, {"quantity": "the wurtzite phase's e33, in C/m²", "methods_and_checks": ["DFT, for one domain at 0 K, from structures that the learned potential PET-MAD proposed. Each functional has its own relaxations. Against measurements, the constants e of stress-free cells in r²SCAN+rVV10 had errors of −13 to +24% (14 values) in AlN and its alloys."], "members": [{"member": "n = 0 (Al36Sc12N48)", "r²SCAN+rVV10": 1.66, "r²SCAN": 1.59, "PBEsol": 1.72, "LDA": 1.83}, {"member": "n = 4 (Al32Sc12B4N48)", "r²SCAN+rVV10": 1.71, "r²SCAN": 1.63, "PBEsol": 1.82, "LDA": 1.96}], "agreement": {"margin": 0.015, "all methods": {"on_each_member's_sign": {"agree": 2, "disagree": 0}, "on_each_pair's_order": {"agree": 1, "disagree": 0}}, "r²SCAN against r²SCAN+rVV10": {"on_each_member's_sign": {"agree": 2, "disagree": 0}, "on_each_pair's_order": {"agree": 1, "disagree": 0}, "mean_difference": -0.075, "mean_absolute_difference_as_percent_of_the_mean_size": 4.5, "mean_absolute_difference_in_changes_between_members_as_percent_of_their_mean_size": 20.0}, "PBEsol against r²SCAN+rVV10": {"on_each_member's_sign": {"agree": 2, "disagree": 0}, "on_each_pair's_order": {"agree": 1, "disagree": 0}, "mean_difference": 0.085, "mean_absolute_difference_as_percent_of_the_mean_size": 5.0, "mean_absolute_difference_in_changes_between_members_as_percent_of_their_mean_size": 100.0}, "LDA against r²SCAN+rVV10": {"on_each_member's_sign": {"agree": 2, "disagree": 0}, "on_each_pair's_order": {"agree": 1, "disagree": 0}, "mean_difference": 0.21, "mean_absolute_difference_as_percent_of_the_mean_size": 12.5, "mean_absolute_difference_in_changes_between_members_as_percent_of_their_mean_size": 160.0}}}, {"quantity": "the wurtzite phase's d33 with its plane clamped, in pm/V", "methods_and_checks": ["DFT, for one domain at 0 K, from structures that the learned potential PET-MAD proposed. Each functional has its own relaxations. Against measurements, the constants d of stress-free cells in r²SCAN+rVV10 had errors of −22 to +28% (9 values) in AlN and its alloys."], "members": [{"member": "n = 0 (Al36Sc12N48)", "r²SCAN+rVV10": 5.49, "r²SCAN": 5.25, "PBEsol": 6.19, "LDA": 6.37}, {"member": "n = 4 (Al32Sc12B4N48)", "r²SCAN+rVV10": 5.82, "r²SCAN": 5.5, "PBEsol": 6.79, "LDA": 7.13}], "agreement": {"margin": 0.05, "all methods": {"on_each_member's_sign": {"agree": 2, "disagree": 0}, "on_each_pair's_order": {"agree": 1, "disagree": 0}}, "r²SCAN against r²SCAN+rVV10": {"on_each_member's_sign": {"agree": 2, "disagree": 0}, "on_each_pair's_order": {"agree": 1, "disagree": 0}, "mean_difference": -0.28, "mean_absolute_difference_as_percent_of_the_mean_size": 5.0, "mean_absolute_difference_in_changes_between_members_as_percent_of_their_mean_size": 24.2}, "PBEsol against r²SCAN+rVV10": {"on_each_member's_sign": {"agree": 2, "disagree": 0}, "on_each_pair's_order": {"agree": 1, "disagree": 0}, "mean_difference": 0.835, "mean_absolute_difference_as_percent_of_the_mean_size": 14.8, "mean_absolute_difference_in_changes_between_members_as_percent_of_their_mean_size": 81.8}, "LDA against r²SCAN+rVV10": {"on_each_member's_sign": {"agree": 2, "disagree": 0}, "on_each_pair's_order": {"agree": 1, "disagree": 0}, "mean_difference": 1.09, "mean_absolute_difference_as_percent_of_the_mean_size": 19.4, "mean_absolute_difference_in_changes_between_members_as_percent_of_their_mean_size": 130.3}}}, {"quantity": "the wurtzite phase's thickness coupling kt², in %", "methods_and_checks": ["DFT, for one domain at 0 K, from structures that the learned potential PET-MAD proposed. Each functional has its own relaxations. Against measurements, the coupling of stress-free cells in r²SCAN+rVV10 had errors of −4 to +94% (7 values) in AlN and its alloys."], "members": [{"member": "n = 0 (Al36Sc12N48)", "r²SCAN+rVV10": 8.6, "r²SCAN": 7.9, "PBEsol": 9.4, "LDA": 10.3}, {"member": "n = 4 (Al32Sc12B4N48)", "r²SCAN+rVV10": 9.0, "r²SCAN": 8.2, "PBEsol": 10.3, "LDA": 11.7}], "agreement": {"margin": 0.15, "all methods": {"on_each_member's_sign": {"agree": 2, "disagree": 0}, "on_each_pair's_order": {"agree": 1, "disagree": 0}}, "r²SCAN against r²SCAN+rVV10": {"on_each_member's_sign": {"agree": 2, "disagree": 0}, "on_each_pair's_order": {"agree": 1, "disagree": 0}, "mean_difference": -0.75, "mean_absolute_difference_as_percent_of_the_mean_size": 8.5, "mean_absolute_difference_in_changes_between_members_as_percent_of_their_mean_size": 25.0}, "PBEsol against r²SCAN+rVV10": {"on_each_member's_sign": {"agree": 2, "disagree": 0}, "on_each_pair's_order": {"agree": 1, "disagree": 0}, "mean_difference": 1.05, "mean_absolute_difference_as_percent_of_the_mean_size": 11.9, "mean_absolute_difference_in_changes_between_members_as_percent_of_their_mean_size": 125.0}, "LDA against r²SCAN+rVV10": {"on_each_member's_sign": {"agree": 2, "disagree": 0}, "on_each_pair's_order": {"agree": 1, "disagree": 0}, "mean_difference": 2.2, "mean_absolute_difference_as_percent_of_the_mean_size": 25.0, "mean_absolute_difference_in_changes_between_members_as_percent_of_their_mean_size": 250.0}}}, {"quantity": "the wurtzite phase's C33, in GPa", "methods_and_checks": ["DFT, for one domain at 0 K, from structures that the learned potential PET-MAD proposed. Each functional has its own relaxations. Against measurements, the stiffness of stress-free cells in r²SCAN+rVV10 had errors of −16 to +14% (19 values) in AlN and its alloys."], "members": [{"member": "n = 0 (Al36Sc12N48)", "r²SCAN+rVV10": 302.0, "r²SCAN": 303.0, "PBEsol": 278.0, "LDA": 287.0}, {"member": "n = 4 (Al32Sc12B4N48)", "r²SCAN+rVV10": 294.0, "r²SCAN": 296.0, "PBEsol": 268.0, "LDA": 275.0}], "agreement": {"margin": 1.5, "all methods": {"on_each_member's_sign": {"agree": 2, "disagree": 0}, "on_each_pair's_order": {"agree": 1, "disagree": 0}}, "r²SCAN against r²SCAN+rVV10": {"on_each_member's_sign": {"agree": 2, "disagree": 0}, "on_each_pair's_order": {"agree": 1, "disagree": 0}, "mean_difference": 1.5, "mean_absolute_difference_as_percent_of_the_mean_size": 0.5, "mean_absolute_difference_in_changes_between_members_as_percent_of_their_mean_size": 12.5}, "PBEsol against r²SCAN+rVV10": {"on_each_member's_sign": {"agree": 2, "disagree": 0}, "on_each_pair's_order": {"agree": 1, "disagree": 0}, "mean_difference": -25.0, "mean_absolute_difference_as_percent_of_the_mean_size": 8.4, "mean_absolute_difference_in_changes_between_members_as_percent_of_their_mean_size": 25.0}, "LDA against r²SCAN+rVV10": {"on_each_member's_sign": {"agree": 2, "disagree": 0}, "on_each_pair's_order": {"agree": 1, "disagree": 0}, "mean_difference": -17.0, "mean_absolute_difference_as_percent_of_the_mean_size": 5.7, "mean_absolute_difference_in_changes_between_members_as_percent_of_their_mean_size": 50.0}}}]}